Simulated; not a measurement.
{"property": "binding of a point defect to a dislocation", "host": "C", "host_structure": "diamond-cubic", "dislocation": "90° Shockley partial", "burgers_vector": "1/6⟨112⟩, 1.45 Å long", "line": "⟨110⟩", "glide_plane": "{111}", "form": "glide set, with the double-period reconstruction", "defect": "Ni in place of C", "series": ["Substitutes for C, and its vacancy, at the 90° Shockley partial (double period) in diamond, by defect", "Ni in place of C at the dislocations of diamond, by dislocation", "Substitutional Ni at the 90° Shockley partial (double period) in diamond-cubic elements, by host"], "definition": "The defect's energy in the perfect crystal less that at its best place found at the core, each over the same cell without it, so that a positive value means attraction. The defect is defined by the atoms added and removed, and may take any shape. The main value has the Fermi level at the middle of each method's own gap, and on each side the charge that HSE06 makes stable there, among those found. The cores' own bands keep their filling.", "cell": "A periodic cell of 576 atoms, 10.1 Å long along the line, has two straight dislocations of opposite sign, joined by a ribbon of intrinsic stacking fault. Each lies 12 Å from the nearest other, and the cell was strained to cancel its mean stress, except along the line. One dislocation takes the defect.", "method": "Plane-wave PAW DFT in our DFT code, at 0 K, with no vibrations or spin–orbit coupling. Every run has a cutoff of 330 eV (the middle of its fade, and below the program's default for many elements) and Gaussian smearing of 0.01 eV. r²SCAN relaxed the structures, at its own lattice. The values in HSE06 and a dielectric-dependent r²SCAN hybrid (17.3% exact exchange, which is 1/ε∞ in r²SCAN) are single points on those. Each supercell's energy follows our DFT code's search for lower electronic states, magnetic ones included. The reference is a perfect supercell of 576 atoms with the same length along the line. Forces are under 0.02 eV/Å, at the k-point (¼, ¼, ¼). Charged cells have Kumagai and Oba's correction, with r²SCAN's static permittivity (a mean of 5.8), and the two cells are aligned by the potential at the atoms farthest from the cores. A charge counts only where our own test finds its carriers bound to the defect, and not spread through the cell or along a core. A carrier that only a hybrid's own relaxation would trap is missed.", "search": "At the core the learned potential PET-OMat made 79 relaxations, from unlike sites and from random leaps. At each charge of the main search another learned potential relaxed 59 starts. DFT relaxed 28 structures: the lowest of those and some sites picked for their strain or bonding, and at other charges its own lowest. The perfect crystal was searched likewise, with 7 in DFT.", "known_errors": "This kind of calculation missed its small check against measurements. In Si, r²SCAN binds neutral O 44% and neutral B 90% more strongly than measured, and neutral Au 53% more weakly, though measurements average over sites. A weaker check of sites, mostly against images of nitride alloys, passed with 9 of 10: in eight cases in GaN, AlN and diamond (four from one experiment) r²SCAN puts the solute on the observed side of the core, as its size alone would, and in GaN it picks the dislocation that gathers more Al, but not the one that gathers more Mg. Binding energies in other hosts, and the charge levels, are unchecked. In 15 repeats, a cell with 1.8 times the atoms changed r²SCAN's binding by 0.025 eV (3%) on average, and by up to 0.08 eV (20%) for a charged dopant in GaAs. In 5, a longer line changed it by 0.016 eV (1%) on average. In 29 random cases, two searches from different seeds, one twice as wide and neither with exchanges of atoms, gave main values within 0.05 eV in 25. For a vacancy and an interstitial in SiC they differed by 0.6 and 0.7 eV (19 and 66%). In 6 cases the energy at some charge differed by over 0.1 eV, so the other charges and the levels are less sure. On 67 bindings in 14 semiconductors, r²SCAN in VASP differed by 0.024 eV (2%) on average, and at most by 0.18 eV (43%), for Cu in InP. That leaves out five in which VASP ended in another spin state, and those in which it gave no value. In 58 tests of r²SCAN, PBEsol and RPBE on small cells, these settings gave forces within 0.5% of those at 600 eV with the default cores.", "charge": {"at_the_core": 0, "in_the_perfect_crystal": -1}, "binding_energy_eV": {"r²SCAN": 3.79, "HSE06": 3.75, "dielectric-dependent r²SCAN hybrid": 3.64}, "agreement": "All find attraction. They span 0.15 eV, or 4% of their mean size.", "by_charge": {"+2": {"r²SCAN at the core": "4 C at 1.79–1.88 Å, 0.0 μB, but not stable while the clean core is neutral, so the core itself may hold these carriers", "r²SCAN in the perfect crystal": "4 C at 1.76 Å, 0.0 μB"}, "+1": {"r²SCAN at the core": "4 C at 1.79–1.87 Å, 1.0 μB", "r²SCAN in the perfect crystal": "4 C at 1.75–1.78 Å, 1.0 μB", "binding_eV": {"r²SCAN": 2.7, "HSE06": 2.76}}, "0": {"r²SCAN at the core": "5 C at 1.77–2.21 Å, 0.0 μB", "r²SCAN in the perfect crystal": "4 C at 1.76–1.77 Å, 2.0 μB", "binding_eV": {"r²SCAN": 3.7, "HSE06": 3.8}}, "−1": {"r²SCAN at the core": "5 C at 1.81–2.03 Å, 1.0 μB", "r²SCAN in the perfect crystal": "4 C at 1.76–1.77 Å, 3.0 μB", "binding_eV": {"r²SCAN": 4.06, "HSE06": 3.75}}, "−2": {"r²SCAN at the core": "5 C at 1.80–2.05 Å, 2.0 μB", "r²SCAN in the perfect crystal": "4 C at 1.76–1.77 Å, 2.0 μB", "binding_eV": {"r²SCAN": 4.88, "HSE06": 4.65}}, "−3": {"r²SCAN at the core": "5 C at 1.78–2.06 Å, 1.0 μB, but not stable while the clean core is neutral, so the core itself may hold these carriers", "r²SCAN in the perfect crystal": "not calculated"}}, "charge_levels": {"about": "Transitions between the charges that count, in eV above the perfect crystal's valence edge, so with no shallow, hydrogen-like ones. HSE06 has only the charges that r²SCAN makes stable, or nearly so, in or near its gap, at the core or in the crystal. The core's are given only within the window in which the clean core stays neutral, as judged by the clean array's bands and by opening a bond to trap two carriers.", "r²SCAN": {"crystal's_gap": 4.38, "in_the_perfect_crystal": {"+2/+1": 0.06, "+1/0": 1.11, "0/−1": 2.28, "−1/−2": 4.24}, "window": [0.01, 3.88], "at_the_core": {"+1/0": 0.11, "0/−1": 1.92, "−1/−2": 3.42}, "binding_eV_with_the_Fermi_level_at_the_window's_ends": [2.65, 4.52]}, "HSE06": {"crystal's_gap": 5.29, "in_the_perfect_crystal": {"+2/+1": 0.22, "+1/0": 1.37, "0/−1": 2.6, "−1/−2": 4.7}, "window": [0.01, 4.81], "at_the_core": {"+1/0": 0.33, "0/−1": 2.64, "−1/−2": 3.8}, "binding_eV_with_the_Fermi_level_at_the_window's_ends": [2.55, 4.65]}}, "by_place": {"about": "r²SCAN's binding at each unlike place that it relaxed, with the charge 0 there and in the perfect crystal.", "columns": ["x from the core's middle (Å)", "y", "the clean site's volume (% over the crystal's)", "nearest atoms", "binding (eV)"], "rows": [[0.1, 1.4, 10.9, "5 C at 1.77–2.21 Å, with 0 μB, for 2 in the crystal", 3.7], [1.7, -0.5, 6.2, "5 C at 1.78–2.12 Å, with 0 μB, for 2 in the crystal", 3.55], [0.2, -0.3, 3.7, "6 C at 1.84–2.30 Å, with 0 μB, for 2 in the crystal", 3.29], [-0.4, -0.5, 3.4, "4 C at 1.72–1.86 Å, with 0 μB, for 2 in the crystal", 3.25], [0.6, -0.5, 2.6, "6 C at 1.72–2.12 Å, with 0 μB, for 2 in the crystal", 3.16], [1.4, 1.9, 11.8, "4 C at 1.79–1.85 Å", 2.98], [5.9, -6.2, -0.3, "4 C at 1.75–1.77 Å", -0.02, "between the dislocations"], [-1.4, -2.6, -7.9, "4 C at 1.73–1.75 Å", -1.19]]}, "structures_in_r²SCAN": {"about": "Of the main states. Atoms are given in Å from the guest, with z along the line, and at the core y normal to {111}. The crystal's nearest neighbours are 1.54 Å apart. A Löwdin charge depends on its basis, and suits only a comparison of the two places.", "clean_core": {"period_ang": 5.03, "in_5.03_ang_of_line": {"rings_of_3_4_5_or_7_atoms": {"5": 4, "7": 8}, "atoms_without_their_four_usual_neighbours": {}}, "shortest_and_longest_bonds_ang": {"C–C": [1.48, 1.71]}, "least_and_greatest_bond_angle_deg": [94, 133]}, "at_the_core": {"ang_from_the_core's_middle": 1.4, "side": "away from the extra half-plane (stretched)", "clean_site's_Voronoi_volume_percent_over_the_crystal's": 10.9, "clean_site's_neighbours": {"C": 4}, "electron's_potential_energy_at_the_clean_site_over_the_far_atoms'_eV": -0.32, "nearest_atoms": "5 C at 1.77–2.21 Å", "ang_off_its_site": 0.21, "host_atoms_that_moved_over_0.3_bonds": 0, "Lowdin_charge_e": 0.96, "moment_added_to_the_cell_muB": 0.0, "atoms": ["Ni 0.00 0.00 0.00", "C 0.62 -1.62 0.35", "C -1.02 0.75 -1.25", "C 1.70 0.63 0.11", "C -0.92 0.68 1.42", "C -0.35 -2.06 -0.72", "C -0.19 0.11 -2.36", "C 2.34 0.12 -1.19", "C 1.48 2.20 0.09", "C -0.16 0.09 2.65", "C -0.85 2.25 -1.19", "C -0.49 -1.44 -2.22", "C -0.82 2.22 1.35", "C -2.40 0.15 1.32", "C -2.46 0.17 -1.20", "C 2.39 0.12 1.35", "C -1.88 -2.03 -0.07"]}, "in_the_perfect_crystal": {"nearest_atoms": "4 C at 1.76–1.77 Å", "ang_off_its_site": 0.0, "host_atoms_that_moved_over_0.3_bonds": 0, "Lowdin_charge_e": 1.03, "moment_added_to_the_cell_muB": 3.0, "guest's_Hirshfeld_moment_muB": 1.34, "charge_correction_eV": 0.2, "atoms": ["Ni 0.00 0.00 0.00", "C 0.84 -0.59 -1.44", "C 0.84 -0.59 1.44", "C 0.00 1.77 0.00", "C -1.66 -0.59 0.00", "C 0.02 -0.01 2.55", "C 0.02 -0.01 -2.55", "C -2.22 -0.01 1.26", "C -0.73 2.10 1.26", "C -2.22 -0.01 -1.26", "C -0.73 2.10 -1.26", "C 1.46 2.10 0.00", "C -1.49 -2.08 0.00", "C 2.21 -0.01 -1.29", "C 2.21 -0.01 1.29", "C 0.75 -2.08 -1.29", "C 0.75 -2.08 1.29"]}}, "run_times": ["r²SCAN relaxation of the host alone in the dipole's cell, with a search for lower electronic states, in our DFT code (576 atoms): 310 s on 8 vCPUs (AMD EPYC).", "a search of a defect's sites and shapes, with the learned potential PET-OMat, 2 runs (576 atoms): 293 to 473 s each on 16 vCPUs (AMD EPYC, Intel Xeon).", "r²SCAN relaxation of the defect in the dipole's cell, with a search for lower electronic states, in our DFT code, 28 runs (576 atoms): 21 to 48 s each on one H100.", "relaxations with a learned potential, and not DFT, 11 runs (576 atoms): 6 to 18 s each on one shared H100.", "r²SCAN relaxation of the host after the guest has left, in the dipole's cell, with a search for lower electronic states, in our DFT code, 6 runs (576 atoms): 15 to 26 s each on one H100.", "HSE06 single point of the defect in the dipole's cell, with a search for lower electronic states, in our DFT code, 6 runs (576 atoms): 29 to 63 s each on one H100.", "HSE06 single point of the host alone in the dipole's cell, with a search for lower electronic states, in our DFT code (576 atoms): 22 s on one H200.", "r²SCAN relaxation of carriers that the clean core traps, in the dipole's cell, with a search for lower electronic states, in our DFT code, 2 runs (576 atoms): 314 to 429 s each on 8 vCPUs (AMD EPYC).", "dielectric-dependent r²SCAN hybrid single point of the defect in the dipole's cell, with a search for lower electronic states, in our DFT code (576 atoms): 74 s on one H100.", "dielectric-dependent r²SCAN hybrid single point of the host alone in the dipole's cell, with a search for lower electronic states, in our DFT code (576 atoms): 29 s on one H100.", "r²SCAN relaxation of the host alone in the perfect supercell, with a search for lower electronic states, in our DFT code (576 atoms): 261 s on 8 vCPUs (AMD EPYC).", "r²SCAN relaxation of the defect in the perfect supercell, with a search for lower electronic states, in our DFT code, 7 runs (576 atoms): 22 to 50 s each on one H100.", "HSE06 single point of the defect in the perfect supercell, with a search for lower electronic states, in our DFT code, 5 runs (576 atoms): 31 to 91 s each on one H100.", "HSE06 single point of the host alone in the perfect supercell, with a search for lower electronic states, in our DFT code (576 atoms): 25 s on one H200.", "dielectric-dependent r²SCAN hybrid single point of the defect in the perfect supercell, with a search for lower electronic states, in our DFT code (576 atoms): 45 s on one H100.", "dielectric-dependent r²SCAN hybrid single point of the host alone in the perfect supercell, with a search for lower electronic states, in our DFT code (576 atoms): 42 s on one H200."]}